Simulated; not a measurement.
{"formula": "YMnCrO6", "space_group": "P-31c", "property": "dielectric response", "method": {"name": "r²SCAN+U (U = 1.7 eV on Mn and 1 eV on Cr) finite displacements for the vibrations and the Born charges, by forces and Berry phases, and HSE06 perturbation theory for the electronic permittivity, at 0 K, in its magnetic order", "program": "dft", "known_error": "In our tests of this method on magnetic insulators in which HSE06 gave a value, most of them with a U, the electronic permittivity was typically 5% from the measured one (12 crystals, whose mean errors reached 10%), and the static one typically 7% (15, many measured at room temperature, whose mean errors reached 21%)."}, "notes": ["Perturbation theory here doesn't take r²SCAN with spin, so the electronic permittivity is HSE06's, on the same structure.", "The indices and the reflectance, at normal incidence, hold well below the gap and above the vibrations, and the polarisability is by Clausius and Mossotti's relation. A single permittivity is a mean over directions, and the single index and the reflectance follow from the mean electronic permittivity. The principal indices are listed lowest first, and the birefringence is their spread.", "Tensors have x along a and y in the plane of a and b, and a Born tensor is that of the atom at its site's listed position, with a row for each direction of the field.", "The listed frequencies are harmonic, at Γ and transverse, with each degenerate set given once, and a negative one is imaginary. Stability away from Γ wasn't calculated.", "The remaining notes are on the crystal's structure and ground state.", "In our tests on oxides, the gap in r²SCAN with a U missed measured ones by 0.5 eV on average, and was about as often too wide as too narrow.", "r²SCAN+U can choose the wrong magnetic order, or give one to a crystal that really has none."], "caution": "Some of these results are doubtful; see the notes after them.", "values": {"static_permittivity": null, "electronic_permittivity": 6.48, "ionic_permittivity": null, "refractive_index": 2.55, "principal_refractive_indices": [2.167, 2.717, 2.717], "birefringence": 0.55, "reflectance_below_the_gap": 0.19, "electronic_polarisability_Å3_per_formula_unit": 15.6, "static_permittivity_tensor": null, "electronic_permittivity_tensor": [[7.38, 0, 0], [0, 7.38, 0], [0, 0, 4.69]], "born_charges_e": [{"site": "Y", "mean": 5.03, "tensor": [[4.57, -0.41, 0], [0.41, 4.57, 0], [0, 0, 5.95]]}, {"site": "Mn", "mean": 3.32, "tensor": [[4.25, 0, 0], [0, 4.25, 0], [0, 0, 1.46]]}, {"site": "Cr", "mean": 6.44, "tensor": [[7.68, 0, 0], [0, 7.68, 0], [0, 0, 3.95]]}, {"site": "O", "mean": -2.46, "tensor": [[-2.75, -0.91, 0.14], [-0.8, -2.75, -1.52], [0.23, -1.05, -1.89]]}], "infrared_active_frequencies_cm-1": [-125, 134, 145, 179, 215, 256, 300, 332, 448, 457, 519, 536, 602, 606], "permittivity_that_each_adds": null, "other_optical_frequencies_cm-1": [103, 163, 213, 224, 224, 310, 325, 335, 347, 363, 456, 481, 518, 547, 631, 647, 650, 681, 715, 743], "highest_polar_longitudinal_frequency_cm-1": 752}, "structure": {"cell": {"a": 4.909, "c": 9.695}, "sites": [["Y", "2b", 0, 0, 0], ["Mn", "2c", "1/3", "2/3", 0.25], ["Cr", "2d", "2/3", "1/3", 0.25], ["O", "12i", 0.0032, 0.3726, 0.643]], "relaxed_in": "r²SCAN+U (U = 1.7 eV on Mn and 1 eV on Cr)", "starting_structure": "a calculated one from the Open Quantum Materials Database"}, "ground_state": {"method": "r²SCAN+U", "program": "dft", "energy_above_hull_meV_per_atom": 91, "magnetic_order": "ferromagnetic"}, "notes_on_the_results": {"notes": ["The static permittivity is too unsure to count as a result. A vibration at Γ is imaginary, at 125i cm⁻¹, so in r²SCAN+U the crystal would distort, unless zero-point motion or heat holds it. The ions' response holds only at a minimum. Moving the atoms along the vibration at 125i cm⁻¹ would lower the space group to Cc or C2, or further, depending on how its components are combined. From the electrons and the real vibrations alone, the static permittivity would be 24.1 in the plane of a and b and 20.9 along c, with a mean of 23.0. That leaves out a polar vibration that came out imaginary or at zero, so a real crystal's value may be far higher for a field along that vibration's dipole.", "The lowest optical vibration's kinetic energy is 53% O, 20% Y and 20% Mn, and the highest one's 68% O, 17% Cr and 15% Mn.", "Where the gap without exact exchange is narrow or closed, as it is here, HSE06's electronic permittivity can be far off.", "The structure's symmetry forbids piezoelectricity.", "For comparison, the crystal was relaxed again and calculated wholly in PBEsol, with a U of 2.8 eV on Cr and 3.9 eV on Mn. Its volume there is 0.7% smaller. Its gap on the k-mesh is then 0.28 eV. That gives a mean electronic permittivity of 12.71 and no firm static one, with the lowest vibration at 59i cm⁻¹. That relaxation, and any run in PBEsol with phonons or Berry phases, count in this record's times, but not in its values."]}, "run_times": {"this_property": ["r²SCAN+U finite-difference Γ-point phonons with their ground state (18 atoms, 256 k-points, spin-polarised): 11 min on 16 vCPUs (Intel Xeon).", "r²SCAN+U single point with Berry-phase polarisation, 10 runs (18 atoms, 256 k-points, spin-polarised): 21 s to 2.1 min each on 16 vCPUs, summing to 8.1 min.", "HSE06 single point (18 atoms, 48 k-points, spin-polarised): 2.3 min on 16 vCPUs (Intel Xeon).", "HSE06 DFPT permittivity and Born charges with their ground state (18 atoms, 48 k-points, further k-points of its own for the field's response, spin-polarised): 6.1 min on 32 vCPUs (AMD EPYC).", "PBEsol+U single point, 13 runs (18 atoms, spin-polarised): from 9 s (32 k-points, light settings) to 30 s (256 k-points) on 4 vCPUs (AMD EPYC), summing to 3.7 min.", "PBEsol+U search for the lowest filling of the orbitals, 2 runs (18 atoms, 18 k-points, spin-polarised, light settings): 7 to 31 s each on 4 vCPUs (AMD EPYC).", "PBEsol+U relaxation (18 atoms, 108 k-points, spin-polarised, 5 steps): 13 s on 16 vCPUs (AMD EPYC).", "PBEsol+U single point with band energies, 3 runs (18 atoms, 256 k-points, spin-polarised): from 12 s (bands at 47 k-points) to 17 s (bands at 74 k-points) on 16 vCPUs (AMD EPYC), summing to 43 s.", "PBEsol+U DFPT Γ-point phonons, permittivity and Born charges with their ground state (18 atoms, 256 k-points, further k-points of its own for the field's response, spin-polarised): 2.3 min on 16 vCPUs (AMD EPYC).", "Together these used 10 vCPU-hours."]}}